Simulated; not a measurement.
{"material": "amorphous Zn₇₅Si₁₇Sn₈ oxide", "nominal_atomic_percent": {"O": 55.56, "Si": 7.56, "Sn": 3.56, "Zn": 33.33}, "how_its_cells_were_made": "The learned potential PET-MAD-S 1.6 cooled 6 melts of about 99 atoms (starting temperature 2500 to 3500 K) at 54 to 77 K/ps, with its pressure corrected to DFT's, to 45% of their starting temperature, and then to 300 K in a few ps. VASP, in r²SCAN+rVV10 without spin, then relaxed each glass's atoms and volume at 0 K. Springs kept the hot anions from pairing. So fast a quench leaves more disorder than a real glass has, and the composition may really crystallise or unmix.", "cells": 6, "density": {"method": "The volume that VASP's r²SCAN+rVV10 gave after the learned potential's quench.", "known_error": "It was 4% from the measured density (root mean square) in 45 oxide glasses and dense films.", "g_per_cm3": 4.99}, "thermal_conductivity": {"method": "Calculated by the harmonic theory of Allen and Feldman, in r²SCAN+rVV10 without spin, by our plane-wave PAW DFT code. That relaxed each cell's atoms again at its volume, to 0.003 eV/Å, and found its force constants by perturbation theory, at 500 eV and Γ. They were interpolated to 4×4×4 wavevectors, with the long-ranged forces of the Born charges. A mode's diffusivity sums its couplings to the others by the heat flux, and we gave that sum's delta function a Gaussian's standard deviation of 1 to 1.1 meV, which is four spacings of the lower half of the modes. The modes have Bose–Einstein statistics, and the structure is frozen at every temperature. Anharmonicity, the long free paths of sound waves, any electrons' heat and a film's interfaces are left out.", "known_error": "It usually reads low, and it failed its check on films. For about 55 bulk oxide glasses at room temperature, it gave a median 0.8 of the measured value, and 0.65 to 1.1 for eight in ten. About a quarter of those were measured as diffusivities, which we multiplied by our own heat capacities. For 19 oxide and nitride films the median was 0.8 too, but that range was 0.5 to 1.6, and it predicted the changes between one laboratory's films no better than assuming none. In–Zn and In–Ga–Zn oxides read 0.45 to 0.75, and no oxide of Hf or Zr could be checked. Other temperatures are nearly unchecked, and the cold values can be much lower still, as Si₃N₄'s was at 100 K.", "numerical_tests": "In tests on three to fourteen oxide cells each, other k-points, a higher cutoff or HSE06 moved the value at 300 K by under 2%. Twice the atoms moved Al₂O₃'s by 2%, and SiO₂'s by −1 ± 8%. VASP's force constants, with our own sum, agreed within 3% in two cells.", "cautions": ["Some of these results are doubtful; see the notes after them."], "at_300_k_w_per_m_k": 0.707, "its_standard_error_over_the_cells": 0.01, "by_cell_at_300_k_w_per_m_k": {"1": 0.739, "2": 0.721, "3": 0.726, "4": 0.661, "5": 0.686, "6": 0.71}, "thermal_diffusivity_at_300_k_mm2_per_s": 0.28, "by_temperature_w_per_m_k": {"100 K": 0.435, "150 K": 0.55, "200 K": 0.623, "250 K": 0.673, "300 K": 0.707, "400 K": 0.749, "500 K": 0.773, "600 K": 0.787}, "notes_on_the_results": {"cautions": ["In cell 6, some interpolated modes away from Γ are imaginary, and are left out."]}}, "minimum_thermal_conductivity": {"method": "Cahill and Pohl's formula, for comparison, with the speeds of sound from Voigt's averages of VASP's r²SCAN+rVV10 elastic constants. For those a learned potential proposed how the ions follow a strain.", "known_error": "For about 75 oxides and nitrides, the value at 300 K was a median 1.0 times the measured one, and 0.7 to 1.6 for eight in ten. Such cells' Young's moduli average about a fifth under the measured ones, so the speeds are probably a tenth low.", "longitudinal_and_transverse_speeds_km_per_s": [5.18, 2.58], "at_300_k_w_per_m_k": 0.96, "at_high_temperature_w_per_m_k": 1.1}, "thermodynamics": {"method": "Our harmonic sums over the same r²SCAN+rVV10 modes of our DFT code, at constant volume.", "known_error": "They weren't checked against measurements. They leave out anharmonicity, expansion, the glass transition and the configurational entropy.", "heat_capacity_j_per_g_k": {"100 K": 0.234, "150 K": 0.332, "200 K": 0.408, "250 K": 0.464, "300 K": 0.507, "400 K": 0.563, "500 K": 0.596, "600 K": 0.617}, "vibrational_entropy_at_300_k_j_per_k_and_mole_of_atoms": 21.3, "zero_point_energy_mev_per_atom": 68.9}, "vibrations": {"method": "Our sums over the same harmonic r²SCAN+rVV10 modes and Allen–Feldman diffusivities of our DFT code, with the cells pooled. A participation ratio is 1 where all atoms share a mode's energy equally.", "known_error": "They weren't checked against measurements. In four cells of various glasses, VASP's wavenumbers agreed within about 5 cm⁻¹ (root mean square). So small a cell describes the lowest band poorly, and overstates a localised mode's participation ratio.", "columns": ["per cent of the modes", "their mean diffusivity in mm²/s", "per cent of the conductivity at 300 K", "their mean participation ratio at Γ", "per cent of the infrared intensity at Γ, by the Born charges of every cell"], "by_wavenumber_per_cm": {"0 to 100": [11.6, 0.499, 27.3, 0.28, 1.2], "100 to 200": [22.0, 0.366, 36.7, 0.36, 4.7], "200 to 300": [14.5, 0.246, 15.1, 0.37, 9.3], "300 to 400": [11.3, 0.149, 6.3, 0.26, 14.7], "400 to 500": [11.8, 0.172, 6.6, 0.23, 18.4], "500 to 600": [12.0, 0.174, 5.7, 0.22, 14.3], "600 to 700": [6.5, 0.085, 1.3, 0.1, 5.6], "700 to 800": [1.2, 0.02, 0.0, 0.05, 1.6], "800 to 900": [3.2, 0.051, 0.2, 0.06, 9.1], "900 to 1000": [4.2, 0.101, 0.5, 0.08, 14.1], "1000 to 1100": [1.7, 0.101, 0.1, 0.05, 6.7], "1100 to 1200": [0.1, 0.029, 0.0, 0.02, 0.3]}}, "dielectric_response": {"method": "Perturbation theory in r²SCAN+rVV10 by our DFT code, on a shifted 2×2×2 mesh, with the ions' part from the harmonic modes at Γ. One soft mode can dominate that part in a cell, so these are medians over every cell.", "known_error": "These weren't themselves checked against measurements. In 356 oxide cells both constants were a median 2% above those of a method in VASP, whose static constant erred by about 25% against measured oxides. That one was 1.6 to 1.8 times too high for five of nine films with much La or Zr, and only 0.4 to 0.6 of the four highest measured constants, those of Nb₂O₅, SrTa₂O₆, LaLuO₃ and a bismuth borate.", "electronic_dielectric_constant": 3.62, "static_dielectric_constant": 11.8, "mean_born_charges_e": {"O": -1.93, "Si": 3.19, "Sn": 3.73, "Zn": 2.09}}, "run_times": ["r²SCAN+rVV10 relaxation, perturbation theory with a field and Allen–Feldman sums in our DFT code, 6 runs (99 atoms): 505 to 751 s each on 16 vCPUs (AMD EPYC)."]}